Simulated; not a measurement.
{"formula": "Dy2MoO6", "space_group": "C2/c", "property": "elastic stiffness", "method": {"name": "r²SCAN, from the stresses under strains of about 1% with the atoms relaxed, at 0 K", "program": "our DFT code", "known_error": "In our tests of r²SCAN on semiconductors and insulators without moments, the bulk modulus was typically 6% from the measured one (167 crystals), and the shear modulus 4%, mostly too high (57)."}, "notes": ["The constants are the independent ones, in Voigt's notation, with x along a and y in the plane of a and b.", "The first three moduli are a polycrystal's, as Hill's means of Reuss's and Voigt's bounds, and they give the sound speeds and the Debye temperature. The hydrostatic bulk modulus is a single crystal's, in the limit of zero pressure. The minimum conductivity is Cahill's estimate of what vibrations alone would carry in the same solid fully disordered, at high temperature, and isn't the crystal's.", "An elastically stable crystal can still have unstable vibrations.", "With 4f held in the core, any softening from those electrons' order or their response to a strain is left out. In our tests on 19 such crystals of trivalent lanthanides, eight of them elements, the bulk modulus was typically 4% from the measured one.", "The remaining notes are on the crystal's structure and ground state.", "Dy is calculated as trivalent, with its 4f electrons held in the core, so their moment and levels are left out. Its PAW file is pslibrary's, regenerated with an added f projector that was set by agreement with VASP.", "The gap in r²SCAN is usually too narrow, but the 4f levels that are left out, above all Pr's and Tb's, can really lie inside a wide gap, and make the real one narrower still."], "caution": "The crystal's structure or ground state is in some doubt; see the notes after the results.", "values": {"bulk_modulus_GPa": 131, "shear_modulus_GPa": 59.0, "young_modulus_GPa": 154, "poisson_ratio": 0.3, "elastically_stable": true, "elastic_constants_GPa": {"C11": 211, "C12": 75.1, "C13": 96.8, "C22": 219, "C23": 82.9, "C33": 256, "C44": 55.3, "C55": 69.9, "C66": 39.4, "C15": 22.1, "C25": 4.1, "C35": 7.0, "C46": 10.2}, "density_g_per_cm3": 7.53, "hydrostatic_bulk_modulus_GPa": 129, "bulk_modulus_bounds_GPa": [129, 133], "shear_modulus_bounds_GPa": [56.3, 61.7], "universal_anisotropy_index": 0.51, "bulk_over_shear_modulus": 2.22, "young_moduli_along_x_y_z_GPa": [159, 181, 200], "linear_compressibilities_along_x_y_z_per_TPa": [3.0, 2.84, 1.89], "longitudinal_sound_speed_km_per_s": 5.28, "transverse_sound_speed_km_per_s": 2.8, "mean_sound_speed_km_per_s": 3.13, "debye_temperature_K": 400, "minimum_lattice_thermal_conductivity_W_per_m_K": 1.1}, "structure": {"cell": {"a": 16.34, "b": 11.014, "c": 5.34, "beta": 108.3}, "sites": [["Dy", "4e", 0, 0.1078, 0.25], ["Dy", "4e", 0, 0.6355, 0.25], ["Dy", "8f", 0.168, 0.1165, 0.8791], ["Mo", "8f", 0.1545, 0.3591, 0.4383], ["O", "8f", 0.0725, 0.2357, 0.5832], ["O", "8f", 0.08, 0.4684, 0.4855], ["O", "8f", 0.0916, 0.0182, 0.0792], ["O", "8f", 0.1057, 0.2796, 0.1313], ["O", "8f", 0.2283, 0.2965, 0.7404], ["O", "8f", 0.2356, 0.4478, 0.3617]], "relaxed_in": "r²SCAN", "starting_structure": "a measured one from the Crystallography Open Database"}, "ground_state": {"method": "r²SCAN", "program": "our DFT code", "energy_above_hull_meV_per_atom": 0, "magnetic_order_without_4f_moments": "none"}, "notes_on_the_results": {"notes": ["The remaining notes are on the crystal's structure and ground state.", "Learned potentials relaxed some other structures of this formula and put them higher, and DFT didn't calculate them, so one may still be lower."]}, "run_times": {"this_property": ["Our DFT code, r²SCAN relaxation in a fixed cell for the elastic constants, 9 runs (36 atoms, 45 k-points): from 21 s (3 steps) to 77 s (7 steps) on 16 vCPUs, summing to 6.9 min."]}}